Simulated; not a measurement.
{"formula": "CeNi2Zn", "space_group": "P6_3/mmc", "property": "magnetic ordering temperature, exchange couplings and magnons", "method": {"name": "r²SCAN linear response, with a classical Monte Carlo", "program": "The DFT code and UppASD 6.0.2"}, "notes": ["The spins are turned slightly, with all the electrons free to relax, and the energy is mapped on E = −Σ J e·e over pairs of unit vectors, so a positive J favours parallel spins.", "The response is on a k-mesh of 72 points, with 492 empty bands and a smearing of 0.1 eV.", "The Curie–Weiss temperature is much rougher than an ordering temperature, and can have the wrong sign where couplings compete.", "An element's sites are numbered as they come in the structure.", "The remaining notes are on the crystal's structure and ground state.", "r²SCAN leaves the 4f electron of trivalent Ce at the Fermi level, which can make an insulator a metal. A partly filled 4f shell has several states in r²SCAN, and a calculation can end in one that is up to 0.1 eV per atom above the lowest.", "r²SCAN can give a metal moments that are too large, or that the real one lacks, and can choose the wrong order."], "caution": "Some of these results are doubtful; see the notes after them.", "structure": {"cell": {"a": 5.147, "c": 16.073}, "sites": [["Ce", "2c", "1/3", "2/3", 0.25], ["Ce", "4f", "1/3", "2/3", 0.0482], ["Ni", "12k", 0.168, 0.336, 0.6255], ["Zn", "2a", 0, 0, 0], ["Zn", "2b", 0, 0, 0.25], ["Zn", "2d", "1/3", "2/3", 0.75]], "relaxed_in": "r²SCAN", "starting_structure": "a measured one from the Crystallography Open Database"}, "values": {"curie_temperature_K": null}, "ground_state": {"method": "r²SCAN", "program": "dft", "energy_above_hull_meV_per_atom": 46, "magnetic_order": "ferrimagnetic"}, "notes_on_the_results": {"notes": ["Because of the f moments of Ce, none of the figures below is given as a value.", "In this calculation it is a metal. Its spins are Ce1 1.07 and Ce2 0.49 μB, with what they induce around them. Its k-mesh is coarser than usual, since the response on the usual one is too large for what a run is given here, so the couplings are less well converged. Spin–orbit coupling is left out, and the functional describes the f moments of Ce badly, so what follows may be far from the truth.", "The chief couplings in meV, each with the first atom's number of such neighbours and how their spins lie: Ce1–Ce2 +4.01 to +5.76 (2 at 3.24 Å, 25% opposed); Ce2–Ce2 +1.63 (1.5 at 3.35 Å, parallel), +0.99 (1.5 at 3.35 Å, opposed), +0.53 to +1.04 (6 at 5.15 Å, parallel), −0.82 to −0.60 (3 at 6.14 Å, half opposed), −2.28 (1 at 6.49 Å, half opposed); Ce1–Ce1 −0.49 to −0.25 (6 at 5.15 Å, parallel).", "All of one atom's couplings add up to: Ce1 +3.30, Ce2 +8.48 meV. In such a sum each counts as positive where it favours this order. The model fades them out between 7 and 14 Å, and each sum is of the faded ones, though the chief couplings are given whole. Pairs that the crystal's symmetry relates have different couplings in this order, which no Heisenberg model on a rigid lattice would give. The couplings are therefore averaged, and then add up to: Ce1 +2.54, Ce2 +7.39 meV. In the model, parallel spins lie 1.6 meV per spin below this order, with the structure held.", "Cooled in UppASD, the model ends in another collinear order, 1.6 meV per spin below this order. That gain is 35.1% of the cooled state's energy. In that state the Ce1–Ce2 pairs at 3.24 Å that are opposed in this order have a mean cosine of +1.00, and the Ce2–Ce2 pairs at 3.35 Å that are opposed in this order have a mean cosine of +1.00. That is for the averaged couplings. With those that were calculated, a small turn lowers this order's energy markedly, so a canted state or another order may lie lower.", "In a classical Monte Carlo (UppASD) the cooled state orders at 16 K, against 35 K in mean field. That state isn't the collinear order that was calculated. Couplings from small turns may not hold so far from the calculated order, so they suggest only that turning some spins would lower it. Moments this small change their size as they turn, which the model leaves out, so the temperatures may be wrong by a factor of two or more. The Curie–Weiss temperature is +24 K. In a ferrimagnet the Curie–Weiss temperature describes only the susceptibility far above the transition, and says little about the transition itself.", "The remaining notes are on the crystal's structure and ground state.", "Relaxing the crystal in its magnetic order failed or led to another order, so its structure is not its own minimum.", "A distortion to a lower symmetry shifts atoms by up to 0.01 Å, which is averaged out in the structure that is given."]}, "run_times": {"this_property": ["r²SCAN single point, with its SCF unconverged (48 atoms, 24 k-points, spin-polarised, light settings): 15 min on 16 vCPUs (Intel Xeon).", "r²SCAN single point (48 atoms, 24 k-points, spin-polarised, light settings): 35 min on 32 vCPUs (Intel Xeon).", "r²SCAN single point with exchange couplings, with its SCF unconverged, 3 runs (48 atoms, spin-polarised): from 51 min (72 k-points) to 3.0 h (150 k-points) on 32 vCPUs (Intel Xeon), summing to 5.0 h.", "r²SCAN single point with exchange couplings, out of memory (48 atoms, 150 k-points, spin-polarised): 13 s on 32 vCPUs (Intel Xeon).", "r²SCAN single point with exchange couplings (48 atoms, 72 k-points, spin-polarised): 4.4 h on 32 vCPUs (Intel Xeon).", "UppASD, classical Heisenberg Monte Carlo temperature scan with the model's ground state (12 spins and 1,200 couplings per cell, supercells of some thousands of spins): 2.0 min on 16 vCPUs (AMD EPYC).", "Together these used 324 vCPU-hours."]}}